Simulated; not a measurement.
{"formula": "Ca3CoN3", "space_group": "Cmcm", "property": "refractive index and optical absorption", "method": {"name": "r²SCAN by independent particles, moved to HSE06's gap, without excitons, local fields, phonons or spin–orbit coupling", "program": "dft", "known_error": "We have no test on magnets, and in our tests on 54 other crystals with direct gaps over 1.2 eV, it missed the refractive index measured below the gap by 3% on average."}, "notes": ["HSE06 can open a false gap in a magnetic chalcogenide, pnictide or intermetallic compound of V, Cr, Fe, Co or Ni that is really a metal, or make a real gap far too wide: in one of our tests three times the measured one.", "The onsets share the error of HSE06's gap. In our tests on 44 magnetic insulators of 3d metals, HSE06 missed the measured gap, mostly an edge of absorption, by 0.7 eV on average, and was usually too wide.", "The remaining notes are on the crystal's structure and ground state.", "A non-collinear magnetic order, of which none was calculated, may be lower.", "r²SCAN can choose the wrong magnetic order, or give one to a crystal that really has none."], "caution": "Some of these results are doubtful; see the notes after them.", "values": {"refractive_index_at_long_wavelengths": 2.69, "electronic_permittivity": 7.3, "refractive_index_at_589_nm": 3.02, "refractive_index_at_589_nm_by_polarisation": {"along a": 3.67, "along b": 3.02, "along c": 2.37}, "birefringence_at_long_wavelengths": 0.527, "birefringence_at_589_nm": 1.305, "abbe_number": null, "onset_of_direct_absorption_at_1_per_μm_eV": 1.29, "onset_above_band_gap_eV": 0.0, "onset_of_direct_absorption_at_10_per_μm_eV": 2.05, "direct_absorption_at_589_nm_per_μm": 11, "efficiency_of_an_ideal_solar_cell_0.5_μm_thick_by_direct_absorption_percent": 32.8}, "structure": {"cell": {"a": 8.505, "b": 9.931, "c": 4.972}, "sites": [["Ca", "4c", 0, 0.1074, 0.25], ["Ca", "8g", 0.2218, 0.3787, 0.25], ["Co", "4c", 0, 0.6896, 0.25], ["N", "4c", 0, 0.876, 0.25], ["N", "8g", 0.1982, 0.634, 0.25]], "relaxed_in": "r²SCAN", "starting_structure": "a calculated one from the Open Quantum Materials Database"}, "ground_state": {"method": "r²SCAN", "program": "dft", "energy_above_hull_meV_per_atom": 23, "magnetic_order": "antiferromagnetic"}, "notes_on_the_results": {"notes": ["Every transition is moved up by 1.06 eV, which makes the least direct gap 1.29 eV, as in HSE06. That is also its band gap.", "The transition across r²SCAN's least direct gap is weak: its Kane energy 2|p|²/m is 0.07 eV, as a mean over polarisations (0.00 along a, 0.00 along b and 0.22 along c). The first transition at that point whose mean Kane energy is 1 eV or more lies 2.45 eV higher.", "Some polarisation reaches 1 per μm at 1.29 eV, and at 1.46 eV all of them do, a spread of 0.17 eV. By axis, it is first reached at 1.46 eV along a, 1.41 eV along b and 1.29 eV along c.", "Up to 8 eV, the mean ε₂, smoothed, has peaks of 4.5 at 2.2 eV, 6.9 at 3.7 eV, 8.0 at 4.6 eV and 5.9 at 6.0 eV.", "Light of 589 nm lies above the direct gap, so the index there is the real part of a complex one, which we haven't tested and which can change fast with the wavelength. The mean index rises by 0.0198 from 656 to 486 nm, for an Abbe number of 102.6, which doesn't count, since the crystal absorbs at or near those wavelengths.", "The mean indices, the absorption, its onsets and the efficiency are from n and k averaged over the three principal polarisations, whose permittivities are the eigenvalues of the complex tensor. The electronic permittivity is the mean of those eigenvalues in the static limit, and so needn't be the mean index squared. At 589 nm the three polarisations have indices of 2.36, 3.02 and 3.67, and coefficients 4πk/λ of 3.5, 12 and 19 per μm. Where the polarisations differ much, a real film or powder can be far from their mean, depending on its grains' size and orientation.", "Sunlight (AM1.5G) offers 36.1 mA/cm² above the band gap of 1.29 eV, of which a film 500 nm thick on a mirror, with no reflection at its front, absorbs 35.9. With only the radiative loss of a perfect absorber with that gap, a film's efficiency would be 32.8%. That is as uncertain as the absorption near the edge.", "The shift exceeds the gap that it corrects, so the strength of the absorption near the edge is uncertain. Where that absorption is strong, the index is uncertain too, even at long wavelengths. In a magnet one shift for all transitions is crude, and those within an ion's own shell, which colour many such crystals, are missing.", "The order of its spins splits polarisations that the given structure makes alike, so the spread of the onsets is unsure, and the birefringence may owe something to that order.", "The remaining notes are on the crystal's structure and ground state.", "The crystal lies 23 meV per atom above another structure of this formula, one from the Materials Project in space group P6_3/m.", "Calculated moments can open a gap as narrow as this crystal's in one that is really a metal, as r²SCAN's do in TaSe₂, though a real gap may also be wider."]}, "run_times": {"this_property": ["HSE06 single point (28 atoms, 32 k-points, spin-polarised): 63 s on 16 vCPUs (AMD EPYC).", "r²SCAN single point with independent-particle optics, 2 runs (28 atoms, 108 k-points, spin-polarised): 1.8 min (1 k-point for the optics, 113 empty bands) and 28 min (168 empty bands) on 16 vCPUs (AMD EPYC).", "Together these used 8.2 vCPU-hours."]}}